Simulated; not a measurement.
{"formula": "BaCa3S4", "space_group": "P6_3/mmc", "property": "relaxed structure and formation energy", "method": {"name": "r²SCAN+rVV10", "program": "dft", "known_error": "On compounds with a large volume per atom in our tests, it missed measured formation enthalpies by 0.06 eV per atom and volumes by 1.7% on average. Its competing phases and elements may have used any of our builds. Put on one zero, their energies agreed within 0.13 meV per atom in nine of ten, but about one magnetic run in fifty ended in another state."}, "notes": ["A learned potential took the relaxation's first steps, and DFT finished it. No distortion of lower symmetry was looked for, except any that an order of spins or orbitals brings, so the crystal may be unstable against one.", "The hull is built from a list of measured and predicted phases of these elements, in the same method. Most of those were relaxed by a learned potential and then loosely by DFT, which in a few left the potential's cell as it was.", "A label such as Ca1 counts that element's sites, in the structure's order.", "The formation energy is relative to bcc Ba, fcc Ca and orthorhombic S₈.", "Our list of phases has no other structure of this formula, so none was compared.", "The gap in r²SCAN+rVV10 is typically 20 to 30% too narrow, by our tests."], "structure": {"cell": {"a": 4.103, "c": 27.334}, "sites": [["Ba", "2c", "1/3", "2/3", 0.25], ["Ca", "2a", 0, 0, 0], ["Ca", "4f", "1/3", "2/3", 0.6179], ["S", "4e", 0, 0, 0.1765], ["S", "4f", "1/3", "2/3", 0.059]], "relaxed_in": "r²SCAN+rVV10", "before_relaxation": {"source": "a calculated one from the Alexandria database", "space_group": "P6_3/mmc", "cell": {"a": 4.145, "c": 27.496}, "sites": [["Ba", "2c", "1/3", "2/3", 0.25], ["Ca", "2a", 0, 0, 0], ["Ca", "4f", "1/3", "2/3", 0.6179], ["S", "4e", 0, 0, 0.1764], ["S", "4f", "1/3", "2/3", 0.0589]]}}, "values": {"formation_energy_eV_per_atom": -2.437, "energy_above_hull_meV_per_atom": 40, "cohesive_energy_eV_per_atom": 5.08, "band_gap_eV": 2.45, "gap_is_direct": false, "least_direct_gap_eV": 3.19, "density_g_per_cm3": 3.22, "volume_Å3_per_atom": 24.91, "magnetic_order": "none", "dimensions_of_bonding": 3, "is_polar": false, "nearest_neighbours_Å": {"Ca–S": 2.86, "Ba–S": 3.11}, "neighbours": {"Ba": "6 S at 3.11 Å [BaS₆ trigonal prism]", "Ca1": "6 S at 2.87 Å [CaS₆ octahedron]", "Ca2": "6 S at 2.86 Å [CaS₆ octahedron]", "S1": "3 Ca at 2.86 Å and 3 Ba at 3.11 Å", "S2": "6 Ca (3 at 2.86 and 3 at 2.87 Å)"}, "shortest_distances_of_other_pairs_Å": {"Ca–Ca": 4.0}, "lowest_mixture_of_other_formulas": [{"formula": "CaS", "space_group": "Fm-3m", "share_of_atoms": 0.75, "formation_energy_eV_per_atom": -2.485, "structure_is_from": "the Materials Project"}, {"formula": "BaS", "space_group": "Fm-3m", "share_of_atoms": 0.25, "formation_energy_eV_per_atom": -2.448, "structure_is_from": "the Materials Project"}], "energy_above_that_mixture_meV_per_atom": 40}, "notes_on_the_results": {"notes": ["Through its 6 S, Ba shares edges with 6 Ba and 6 Ca, and corners with 6 Ca. Through its 6 S, Ca1 shares edges with 12 Ca, and corners with 6 Ca (Ca–S–Ca 180°). Through its 6 S, Ca2 shares edges with 3 Ba and 9 Ca, and corners with 3 Ba and 3 Ca (Ca–S–Ca 180°).", "No moments survive from a start with parallel spins.", "The band gap is indirect, from Γ to M. The least direct gap lies at M."]}, "run_times": {"relaxation_and_ground_state": ["The learned potential PET-MAD, first guess at the structure, which DFT may not use (16 atoms): 15 s on 4 vCPUs (AMD EPYC).", "r²SCAN+rVV10 single point, 2 runs (16 atoms): 19 s (36 k-points, spin-polarised) and 23 s (162 k-points) on 4 vCPUs (AMD EPYC).", "r²SCAN+rVV10 relaxation (16 atoms, 36 k-points, 4 steps): 9 s on 16 vCPUs (AMD EPYC).", "r²SCAN+rVV10 single point with band energies (16 atoms, 36 k-points, bands at 33 k-points): 7 s on 16 vCPUs (AMD EPYC).", "r²SCAN+rVV10 single point with band energies (16 atoms, 36 k-points, bands at 8 k-points): 14 s on 4 vCPUs (AMD EPYC).", "Together these used 9.0 vCPU-minutes."]}}